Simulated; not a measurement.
{"formula": "BaNiGa6", "space_group": "P4/mmm", "property": "relaxed structure and formation energy", "method": {"name": "r²SCAN", "program": "dft", "known_error": "On alloys and other crystals with few anions or none in our tests, it missed measured formation enthalpies by 0.05 eV per atom and volumes by 1.5% on average. Its competing phases and elements may have used any of our builds. Put on one zero, their energies agreed within 0.13 meV per atom in nine of ten, but about one magnetic run in fifty ended in another state."}, "notes": ["A learned potential took the relaxation's first steps, and DFT finished it. No distortion of lower symmetry was looked for, except any that an order of spins or orbitals brings, so the crystal may be unstable against one.", "The hull is built from a list of measured and predicted phases of these elements, in the same method. Most of those were relaxed by a learned potential and then loosely by DFT, which in a few left the potential's cell as it was.", "In our tests the cohesive energies of 22 transition metals missed by 0.4 eV per atom on average, and a compound carries its elements' errors in proportion.", "The states at the Fermi level are averaged over about 0.1 eV.", "A label such as Ga1 counts that element's sites, in the structure's order.", "The formation energy is relative to bcc Ba, ferromagnetic fcc Ni and α-Ga.", "Our list of phases has no other structure of this formula, so none was compared."], "structure": {"cell": {"a": 4.354, "c": 8.075}, "sites": [["Ba", "1a", 0, 0, 0], ["Ni", "1b", 0, 0, 0.5], ["Ga", "2h", 0.5, 0.5, 0.1597], ["Ga", "4i", 0, 0.5, 0.3417]], "relaxed_in": "r²SCAN", "before_relaxation": {"source": "a calculated one from the Open Quantum Materials Database", "space_group": "P4/mmm", "cell": {"a": 4.411, "c": 8.168}, "sites": [["Ba", "1a", 0, 0, 0], ["Ni", "1b", 0, 0, 0.5], ["Ga", "2h", 0.5, 0.5, 0.1584], ["Ga", "4i", 0, 0.5, 0.341]]}}, "values": {"formation_energy_eV_per_atom": -0.411, "energy_above_hull_meV_per_atom": 44, "cohesive_energy_eV_per_atom": 3.38, "band_gap_eV": 0.0, "states_at_fermi_level_per_eV_per_atom": 0.26, "unenhanced_sommerfeld_coefficient_mJ_per_K2_per_mol_of_atoms": 0.61, "density_g_per_cm3": 6.66, "volume_Å3_per_atom": 19.13, "magnetic_order": "none", "dimensions_of_bonding": 3, "is_polar": false, "nearest_neighbours_Å": {"Ni–Ga": 2.52, "Ga–Ga": 2.56, "Ba–Ga": 3.34}, "neighbours": {"Ba": "16 Ga (8 at 3.34 and 8 at 3.51 Å)", "Ni": "8 Ga at 2.52 Å [cube]", "Ga1": "5 Ga (1 at 2.58 and 4 at 2.63 Å) and 4 Ba at 3.34 Å", "Ga2": "2 Ni at 2.52 Å, 7 Ga (1 at 2.56, 2 at 2.63 and 4 at 3.08 Å) and 2 Ba at 3.51 Å"}, "lowest_mixture_of_other_formulas": [{"formula": "BaGa4", "space_group": "I4/mmm", "share_of_atoms": 0.625, "formation_energy_eV_per_atom": -0.509, "structure_is_from": "the Materials Project"}, {"formula": "Ni3Ga7", "space_group": "R-3m", "share_of_atoms": 0.25, "formation_energy_eV_per_atom": -0.337, "structure_is_from": "our own calculations"}, {"formula": "Ni2Ga3", "space_group": "P-3m1", "share_of_atoms": 0.125, "formation_energy_eV_per_atom": -0.426, "structure_is_from": "the Materials Project"}], "energy_above_that_mixture_meV_per_atom": 44}, "notes_on_the_results": {"notes": ["No lower state came from starting with parallel or opposed spins."]}, "run_times": {"relaxation_and_ground_state": ["The learned potential PET-OMat, first guess at the structure, which DFT may not use (8 atoms): 10 s on 4 vCPUs (AMD EPYC).", "r²SCAN single point, 9 runs: from 7 s (8 atoms, 192 k-points, light settings) to 30 s (16 atoms, 128 k-points, spin-polarised, light settings) on 4 vCPUs (AMD EPYC), summing to 2.5 min.", "r²SCAN single point (16 atoms, 128 k-points, spin-polarised, light settings): 10 s on 16 vCPUs (AMD EPYC).", "r²SCAN relaxation (8 atoms, 216 k-points, 5 steps): 16 s on 4 vCPUs (AMD EPYC).", "r²SCAN relaxation (8 atoms, 576 k-points, 5 steps): 12 s on 16 vCPUs (AMD EPYC).", "r²SCAN single point with band energies (8 atoms, 294 k-points, bands at 152 k-points): 16 s on 4 vCPUs (AMD EPYC).", "Together these used 19 vCPU-minutes."]}}